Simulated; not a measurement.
{"fragment": "SiH3", "formula": "SiH3", "covered_by": "Br*, 4 in the cell, or 3.6 a nm²", "face": "Mo(110)", "about": "Part of a network of reactions for the thermal atomic layer deposition of Mo on itself. The slab was cut from the crystal at rev-vdW-DF2's lattice (a = 3.149 Å), and is 6.7 Å thick, with its lowest 50% of atoms held. In rev-vdW-DF2's tests of this slab with Cl, CO and an adatom, a finer k-mesh than the energies' moved an energy of adsorption by up to 0.03 eV (1.5%), a wider cell (where the site was the same) by 0.02 eV (0.8%), and more held layers by 0.02 eV (0.9%), where the percentages are of those energies' mean size. ", "method": "Plane-wave PAW DFT in our DFT code. rev-vdW-DF2 made the structures and vibrations, from starts that learned potentials proposed, and r²SCAN+rVV10, optB88-vdW and RPBE are single points on those structures. optB88-vdW is close kin to rev-vdW-DF2, so their agreement shows little. RPBE has no dispersion, so it binds large fragments too weakly, to the slab and to each other. A star marks what is adsorbed. Energies are electronic, with no zero-point energy unless they say so. PET-MAD ran with D3 dispersion. The slab is Mo64, with its lowest 32 atoms held, in a cell of 1.12 nm² by 22.5 Å, with a dipole correction. Its k-mesh is 2×2 shifted for structures and 3×3 for energies, which are extrapolated from a Gaussian smearing of 0.2 eV. Each energy had a search for lower electronic states. rev-vdW-DF2's also tested for a magnet, and the other methods have spin only where it found one. In a bond or a structure the slab's atoms are marked (s) and the layer's (l), and z is from the slab's highest atom under the layer alone. Atoms count as bonded within 1.22 times the sum of their covalent radii plus 0.1 Å, and hollows of different stacking aren't told apart. Wavenumbers are with the slab held still, so by the reduced mass the stretch of a bond to one of its atoms is too low, by up to about half where that atom is much the lighter. The layer is held still too, so the stretch of a heavy atom's bond to one of its light atoms can be several times too low. The layer's copies are spectators, and whatever the equation names is added to them. Every structure has that same count, which stay whole on the slab but are arranged anew, and its energy is taken against the layer alone, as its own search arranged it, which needn't be the lowest way. What is added can squeeze the spectators into the rest of a small cell, which can cost more than on a wide face at this coverage. Only a metal atom that is added, bare or in a complex, may bond to spectators, and not if one of its ligands is their like. Any other bond to one counts as another species, and so as another step. Whether such a layer would form, or last at a process's temperature, isn't tested here.", "the_layer_alone_in_rev-vdW-DF2": {"copies_by_their_bonds": {"Br to 3 Mo": 4}}, "known_errors": ["Against 9 binding energies of H, O and small molecules on Ru, Rh and Ir, derived from measurements, the mean absolute error was 0.33 eV (29% of the mean size) in rev-vdW-DF2, 0.49 (43%) in r²SCAN+rVV10, 0.33 (29%) in optB88-vdW and 0.29 (25%) in RPBE. In rev-vdW-DF2, all of them were too strong. RPBE's error is mostly that of NH₃ and two alkanes, which it binds too weakly or not at all. In rev-vdW-DF2, 7 differences between them of over 0.2 eV (0.61 on average) were 25% off, and 100% had the right sign. So rev-vdW-DF2 missed our pass mark (0.2 eV and 25%, with differences under 50% off and 85% right in sign). Trends between faces are barely tested. No measured case had a halogen, a precursor or a large ligand, or was on Mo or a compound.", "That check is of clean faces. Among spectators only two values were checked, water's binding among O on Ru and CO's barrier to burning among O on Rh (with 0.44 of a layer, against the measured 0.5), and the mean absolute error was 0.18 eV (20% of the mean size) in rev-vdW-DF2, 0.33 (37%) in r²SCAN+rVV10, 0.18 (21%) in optB88-vdW and 0.27 (30%) in RPBE. These are too few for a pass.", "A lower arrangement may exist. A fragment that is no step's reactant has seldom had such a start.", "Of 161 random states and tops on covered faces, a search twice as long from another seed found one lower by over 0.1 eV for 29 (18%), by 1.12 eV at most, and only a higher one for 25. It found one for 1 of the 2 that had none.", "In 14 random cases with no spin in the narrower cells, VASP's r²SCAN+rVV10 gave the saddles' heights over their two ends within 0.008 eV of this program's on average (1.0% of their mean size), and 0.04 eV at worst."], "search": "The learned potential PET-MAD relaxed 72 starts, and then 32 changes to the lowest. Some were set aside, as it broke up (29 starts); it bonded to a spectator (3 starts). Another learned potential relaxed the lowest again. DFT relaxed 5 of the proposed structures.", "reaction": "SiH4(g) → SiH3* + 0.5 H2(g)", "its_energy_eV": {"covered": {"rev-vdW-DF2": -2.03, "r²SCAN+rVV10": -2.3, "optB88-vdW": -1.84, "RPBE": -1.4, "range": "0.90 eV, 48% of their mean size (0.46 eV without RPBE)", "signs": "agree"}, "clean": {"rev-vdW-DF2": -2.11, "r²SCAN+rVV10": -2.36, "optB88-vdW": -1.95, "RPBE": -1.61}}, "rise_from_the_clean_face_eV": {"rev-vdW-DF2": 0.08, "r²SCAN+rVV10": 0.06, "optB88-vdW": 0.12, "RPBE": 0.21, "range": "0.15 eV, 128% of their mean size (0.06 eV without RPBE)", "signs": "agree"}, "in_rev-vdW-DF2": {"bonded": "Si to 4 Mo; H to 1 Mo (×2)", "bonded_on_the_clean_face": "Si to 3 Mo; H to 1 Mo (×2)", "bonds_to_the_slab_Å": {"Si1–Mo(s)": [2.46, 2.46, 2.81, 2.82], "H2–Mo(s)": [1.81], "H3–Mo(s)": [1.81]}, "own_bonds_Å": {"Si1–H2": 1.8, "Si1–H3": 1.8, "Si1–H4": 1.49}, "bader_charge_e": -0.57, "bader_charges_e": {"Si1": 0.95, "H2": -0.45, "H3": -0.45, "H4": -0.62}, "work_function_eV": {"the_layer_alone": 4.43, "with_it": 4.45}, "wavenumbers_cm-1": "111 220 283 304 360 470 597 835 873 1575 1587 2149", "to_the_nearest_spectators_Å": ["H2–Br(l) 3.36", "H3–Br(l) 3.36", "Si1–Br(l) 3.85"], "structure_Å": "Si1 0.00 0.00 1.84; H2 -0.91 -1.55 1.78; H3 0.91 1.55 1.78; H4 0.01 -0.01 3.33; Mo(s) 1.77 -1.24 0.04; Mo(s) 0.93 1.33 -0.02; Mo(s) -0.92 -1.33 -0.02; Mo(s) -1.77 1.24 0.04; Br(l) -3.93 -2.98 2.09; Br(l) 3.94 2.98 2.09; Br(l) 3.13 -2.23 2.10"}, "doubts": ["Some of these results are doubtful; see the notes after them."], "notes_on_the_results": {"doubts": ["In rev-vdW-DF2 2 of 5 starts of SiH3* didn't stay as they were. The lowest of those became SiH2* + H*, 0.18 eV below the given state, which may be short-lived."]}, "run_times": ["a search for a fragment's layers with the learned potential PET-MAD (78 atoms): 1,186 s on 16 vCPUs (AMD EPYC).", "anneals by molecular dynamics, and relaxations with a learned potential, and not DFT (68 atoms): 87 s on one shared H100.", "relaxations with a learned potential, and not DFT, 2 runs (68 to 72 atoms): 1 to 2 s each on one shared H100.", "rev-vdW-DF2 relaxation of a slab in our DFT code, 9 runs (68 to 72 atoms): 43 to 221 s each on 16 vCPUs (AMD EPYC, Intel Xeon).", "rev-vdW-DF2 single point on a slab in our DFT code, with a search for lower electronic states, 4 runs (68 to 72 atoms): 23 to 943 s each on 16 vCPUs (AMD EPYC, Intel Xeon).", "a search for a fragment's poses with the learned potential PET-MAD (68 atoms): 80 s on 16 vCPUs (AMD EPYC).", "a search for a fragment's poses among spectators with the learned potential PET-MAD (72 atoms): 246 s on 16 vCPUs (AMD EPYC).", "r²SCAN+rVV10 single point on a slab in our DFT code, with a search for lower electronic states, 2 runs (68 to 72 atoms): 98 to 255 s each on 16 vCPUs (AMD EPYC, Intel Xeon).", "optB88-vdW single point on a slab in our DFT code, with a search for lower electronic states, 2 runs (68 to 72 atoms): 29 to 161 s each on 16 vCPUs (AMD EPYC, Intel Xeon).", "RPBE single point on a slab in our DFT code, with a search for lower electronic states, 2 runs (68 to 72 atoms): 28 to 103 s each on 16 vCPUs (AMD EPYC, Intel Xeon).", "rev-vdW-DF2 force constants of an adsorbate by finite differences in our DFT code (72 atoms): 482 s on 16 vCPUs (Intel Xeon)."]}